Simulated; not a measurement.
{"formula": "Pb2SeI2", "space_group": "R-3m", "property": "refractive index and optical absorption", "method": {"name": "r²SCAN+rVV10 by independent particles, moved to HSE06's gap, without excitons, local fields, phonons or spin–orbit coupling", "program": "dft", "known_error": "In our tests on 54 crystals with direct gaps over 1.2 eV, it missed the refractive index measured below the gap by 3% on average, while Abbe numbers were about a quarter too high, and absorption near the edge was often only half the measured."}, "notes": ["Local fields would lower the index and the absorption most for light polarised perpendicular to its layers. In our tests on four layered semiconductors, that index less the one within the layers was 0.2 to 0.6 too high, so a large birefringence may be half the real one, and a small one many times too small or of the wrong sign. If p, d or f levels of Pb and I form a band edge, spin–orbit coupling mixes them, which can brighten a weak or forbidden transition, though not one that parity forbids, and can shrink the spread between polarisations.", "The onsets share the error of HSE06's gap. In our tests on ten halides of Tl or Pb, HSE06 without spin–orbit coupling missed the measured gap by 0.3 eV on average, either way.", "In our tests on five halides of Tl or Pb, HSE06's gap with the coupling was 0.4 to 1.0 eV narrower than the measured one.", "The remaining notes are on the crystal's structure and ground state.", "Without spin–orbit coupling, the gap in r²SCAN+rVV10 of a compound of Pb, Bi or Po can be far wider than the real one, as it is in PbTe and Bi₂Te₃.", "With spin–orbit coupling a gap in r²SCAN+rVV10 is usually too narrow, so it needn't be nearer the real one than the gap without."], "caution": "Some of these results are doubtful; see the notes after them.", "structure": {"cell": {"a": 4.444, "c": 31.991}, "sites": [["Pb", "6c", 0, 0, 0.3872], ["Se", "3a", 0, 0, 0], ["I", "6c", 0, 0, 0.2185]], "relaxed_in": "r²SCAN+rVV10", "starting_structure": "a calculated one, made by putting other elements into a structure from the Materials Project or the Crystallography Open Database and relaxing it with the learned potential PET-OMat"}, "values": {"refractive_index_at_long_wavelengths": 2.94, "electronic_permittivity": 8.62, "refractive_index_at_589_nm": 3.41, "refractive_index_at_589_nm_by_polarisation": {"across c": 3.44, "along c": 3.33}, "birefringence_at_long_wavelengths": 0.062, "birefringence_at_589_nm": 0.106, "abbe_number": null, "onset_of_direct_absorption_at_1_per_μm_eV": 2.34, "onset_above_band_gap_eV": 0.48, "onset_of_direct_absorption_at_10_per_μm_eV": 2.75, "direct_absorption_at_589_nm_per_μm": 0.44, "efficiency_of_an_ideal_solar_cell_0.5_μm_thick_by_direct_absorption_percent": 15.3}, "ground_state": {"method": "r²SCAN+rVV10", "program": "dft", "energy_above_hull_meV_per_atom": 8, "magnetic_order": "none"}, "notes_on_the_results": {"notes": ["Every transition is moved up by 0.26 eV, which makes the least direct gap 1.86 eV, as in HSE06. That is also its band gap.", "The transition across r²SCAN+rVV10's least direct gap, at Γ, is weak: its Kane energy 2|p|²/m is 0.65 eV, as a mean over polarisations (0.00 across c and 2.0 along c). The first transition at that point whose mean Kane energy is 1 eV or more lies 1.07 eV higher.", "Direct absorption that is under 1 per μm, but can still matter in a thick piece, begins at the least direct gap of 1.86 eV.", "Some polarisation reaches 1 per μm at 2.07 eV, and at 2.49 eV all of them do, a spread of 0.42 eV. By axis, it is first reached at 2.49 eV across c and 2.07 eV along c.", "Up to 9 eV, the mean ε₂, smoothed by 0.1 eV, has peaks of 31 at 3.8 eV and 4.4 at 8.0 eV.", "Light of 589 nm lies above the direct gap, so the index there is the real part of a complex one, which we haven't tested and which can change fast with the wavelength. The mean index rises by 0.5615 from 656 to 486 nm, for an Abbe number of 4.3, which doesn't count, since the crystal absorbs at or near those wavelengths.", "Sunlight (AM1.5G) offers 17.9 mA/cm² above the band gap of 1.86 eV, of which a film 500 nm thick on a mirror, with no reflection at its front, absorbs 10.7. With only the radiative loss of a perfect absorber with that gap, a film's efficiency would be 15.3%.", "Spin–orbit coupling, which is left out, narrows the least direct gap by 0.71 eV, and may move the onsets by as much. The absorption at 589 nm could then be much stronger. A solar cell's efficiency could be far from this one."]}, "run_times": {"this_property": ["HSE06 single point with band energies (5 atoms, 50 k-points, bands at 2 k-points): 9 s on 16 vCPUs (Intel Xeon 6975P-C).", "r²SCAN+rVV10 single point with independent-particle optics (5 atoms, 100 k-points, 71 bands, k·p interpolation between the k-points): 41 s on 4 vCPUs (Intel Xeon).", "r²SCAN+rVV10 single point with independent-particle optics (5 atoms, 100 k-points, 1 k-point for the optics, 12 empty bands): 15 s on 4 vCPUs (AMD EPYC).", "Together these used 6.1 vCPU-minutes."]}}